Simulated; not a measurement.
{"formula": "GaAlP2", "space_group": "P-4m2", "property": "dielectric response", "method": {"name": "r²SCAN perturbation theory, at 0 K", "program": "dft", "known_error": "In our tests against measurements, in r²SCAN, electronic permittivities of main-group and closed-shell compounds were typically 4% too high (65 crystals), and static ones under 20 were 4% off (85, mostly measured at room temperature)."}, "notes": ["The indices and the reflectance, at normal incidence, hold well below the gap and above the vibrations, and the polarisability is by Clausius and Mossotti's relation. A single permittivity is a mean over directions, and the single index and the reflectance follow from the mean electronic permittivity. The principal indices are listed lowest first, and the birefringence is their spread.", "Tensors have x along a and y in the plane of a and b, and a Born tensor is that of the atom at its site's listed position, with a row for each direction of the field.", "The listed frequencies are harmonic, at Γ and transverse, with each degenerate set given once. Stability away from Γ wasn't calculated.", "The static permittivity is for a cell that keeps its shape, so it leaves out any part from a piezoelectric strain.", "The remaining notes are on the crystal's structure and ground state.", "The gap in r²SCAN is typically 20 to 30% too narrow, by our tests."], "caution": "Some of these results are doubtful; see the notes after them.", "structure": {"cell": {"a": 3.867, "c": 5.464}, "sites": [["Ga", "1a", 0, 0, 0], ["Al", "1c", 0.5, 0.5, 0.5], ["P", "2g", 0, 0.5, 0.2501]], "relaxed_in": "r²SCAN", "starting_structure": "a calculated one from the Materials Project"}, "values": {"static_permittivity": 10.5, "electronic_permittivity": 8.33, "ionic_permittivity": 2.13, "refractive_index": 2.89, "principal_refractive_indices": [2.885, 2.887, 2.887], "birefringence": 0.003, "reflectance_below_the_gap": 0.236, "electronic_polarisability_Å3_per_formula_unit": 13.8, "static_permittivity_tensor": [[10.4, 0, 0], [0, 10.4, 0], [0, 0, 10.5]], "electronic_permittivity_tensor": [[8.34, 0, 0], [0, 8.34, 0], [0, 0, 8.32]], "born_charges_e": [{"site": "Ga", "mean": 2.22, "tensor": [[2.26, 0, 0], [0, 2.26, 0], [0, 0, 2.13]]}, {"site": "Al", "mean": 2.2, "tensor": [[2.13, 0, 0], [0, 2.13, 0], [0, 0, 2.33]]}, {"site": "P", "mean": -2.21, "tensor": [[-2.16, 0, 0], [0, -2.23, 0], [0, 0, -2.23]]}], "infrared_active_frequencies_cm-1": [131, 300, 348, 435, 438], "permittivity_that_each_adds": [0.04, 0.19, 0.58, 0.53, 0.79], "other_optical_frequencies_cm-1": [365], "highest_polar_longitudinal_frequency_cm-1": 477}, "ground_state": {"method": "r²SCAN", "program": "dft", "energy_above_hull_meV_per_atom": 4, "magnetic_order": "none"}, "notes_on_the_results": {"notes": ["The k-mesh may be coarse for the vibrations. It wasn't refined further, since a small error in their forces would change the static permittivity by under 4%.", "Of the 2.13 that the ions add to the mean permittivity, 0.79 comes from the vibration at 438 cm⁻¹ (kinetic energy 51% Al and 49% P), 0.58 from that at 348 cm⁻¹ (77% P and 23% Ga) and 0.53 from that at 435 cm⁻¹ (65% Al and 34% P). The lowest vibration that adds 0.1 or more is at 300 cm⁻¹ (56% Ga, 27% P and 18% Al), and adds 0.19. The polar vibrations' mean frequency, weighted by what each adds and taken over inverse squares, is 389 cm⁻¹. That leaves out those under 300 cm⁻¹, which together add only 0.04.", "The lowest optical vibration's kinetic energy is 35% P, 32% Al and 32% Ga, and the highest one's 51% Al and 49% P."]}, "run_times": {"this_property": ["r²SCAN DFPT Γ-point phonons, permittivity and Born charges with their ground state (4 atoms, 245 k-points, 700-point k-mesh for the density and further k-points of its own for the field's response): 22 s on 4 vCPUs (Intel Xeon 6975P-C)."]}}